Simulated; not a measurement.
{"formula": "Ba5Ge4", "space_group": "C2/m", "property": "orbital make-up of the electronic states", "method": {"name": "r²SCAN, with Löwdin's projections of the states", "program": "our DFT code", "known_error": "In our tests on 61 crystals, our DFT code and VASP agreed within 0.05 eV on a centre and 1 point on a share nine times in ten, but another choice of orbitals often changes a share by 10 to 60% of itself, and typically moves a centre by 0.1 eV, or by 0.3 for an early metal's d and 0.7 for a metal's p."}, "notes": ["Our DFT code projects the states on free atoms' orbitals, made orthogonal by Löwdin's method, and our own script averages over energy, so counts and shares are approximate.", "A shell's centre is the mean energy of the middle 80% of its filled states, over all its element's atoms, and its marks are the means around their 10% and 90% points. Its count includes its share of the bonds, so a formally empty shell has one too.", "Energies are from the Fermi level, and states are counted down to −17 eV. A shell may have gaps between its marks, so its centre is a mean and needn't be a level. Weight in a distant band can pull a mark far out, and the centre too.", "Densities of states are of both spins, and are converged to about 5%, except beside narrow peaks and in dips. Those at the Fermi level are averaged over about 0.1 eV, so beside a steep edge they take in its tail.", "The rest of the states lies in shells that aren't named, such as most elements' outer s, or in no orbital, as between the atoms. Most metals' empty p shells aren't projected on, so their neighbours' counts and shares take in part of that weight.", "The empty d shell of Ba is projected on for the shares, and not for the counts.", "The d shell of Ba is wide enough to take in part of the neighbours' states, so its weight at the Fermi level can be too high.", "These states are calculated without spin–orbit coupling, which would split Ba 5p."], "values": {"filled_shells": {"Ba 5p": {"electrons_per_atom": 6.0, "centre_eV": -14.27, "lower_mark_eV": -14.9, "upper_mark_eV": -13.9}, "Ge 4s": {"electrons_per_atom": 1.6, "centre_eV": -7.87, "lower_mark_eV": -9.6, "upper_mark_eV": -5.6}, "Ge 4p": {"electrons_per_atom": 3.7, "centre_eV": -1.74, "lower_mark_eV": -5.3, "upper_mark_eV": -0.7}}, "states_at_the_fermi_level_per_eV_per_atom": 0.19, "mean_states_per_eV_per_atom_in_ranges_from_the_fermi_level": {"−1.5 to 0 eV": 0.62, "−0.3 to 0 eV": 0.15, "0 to 0.3 eV": 0.58, "0 to 1.5 eV": 0.8}, "shares_at_the_fermi_level_percent": {"Ba 5d": 64, "Ge 4p": 22, "Ge 4s": 2, "the rest": 11}, "states_at_the_fermi_level_per_eV_per_atom_of_its_element": {"Ba 5d": 0.22, "Ge 4s": 0.01, "Ge 4p": 0.097}}, "structure": {"cell": {"a": 11.914, "b": 5.124, "c": 11.156, "beta": 112.91}, "sites": [["Ba", "2a", 0, 0, 0], ["Ba", "4i", 0.102, 0, 0.4004], ["Ba", "4i", 0.2416, 0, 0.8211], ["Ge", "4i", 0.3993, 0, 0.3894], ["Ge", "4i", 0.4491, 0, 0.1796]], "relaxed_in": "r²SCAN", "starting_structure": "a calculated one from the Alexandria database"}, "ground_state": {"method": "r²SCAN", "program": "our DFT code", "energy_above_hull_meV_per_atom": 34, "magnetic_order": "none"}, "notes_on_the_results": {"notes": ["Within 1.5 eV of the Fermi level the density of states, per eV and atom and averaged over about 0.1 eV, is highest (1.25) at −0.85 eV. It stays above half of that from −1.98 to −0.63 eV, which reaches beyond those 1.5 eV. Within 1.5 eV of the Fermi level it is lowest (0.14) at −0.10 eV."]}, "run_times": {"this_property": ["Our DFT code, r²SCAN single point with density of states, 2 runs (9 atoms, 8×8×8 k-mesh, 15×15×15 k-mesh for the density of states): 2.1 to 2.4 min each on 16 vCPUs (AMD EPYC).", "Of these, the runs added for the analysis of the shells (methods run: r²SCAN) used 34 vCPU-minutes.", "Of these, the runs added for the analysis of the Fermi level (methods run: r²SCAN) used 39 vCPU-minutes.", "A calculation may also rest on runs that weren't added for it."]}}